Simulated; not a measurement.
{"formula": "RuP3", "space_group": "P-1", "property": "point defect", "of": {"defect": "Ge on P's site", "site": ["P", "2i", 0.3297, 0.0814, 0.3195]}, "method": {"name": "r²SCAN supercell at one k-point, searched from several starting structures in PBEsol, corrected for its size, and set against HSE06's band edges", "program": "VASP 6.6.1, with our DFT code for the band edges and the permittivity, and pydefect 0.10.1 for the correction", "known_error": "Twenty-four acceptors' levels were 0.26 eV from measured ones on average, and mostly too deep; formation energies were 0.5 eV off for Schottky and Frenkel pairs, nearly all in halides, and a like calculation of neutral oxygen vacancies was 0.8 eV off."}, "notes": ["Charges from +1 to −1 were calculated, in a supercell of 64 atoms whose images lie 9.5 Å apart. There, at one mean-value k-point, away from Γ, VASP relaxed ten defect structures with PBEsol, and then, with r²SCAN, the best at each charge that the defect held. A relaxation stops, often at its first step in the second functional, once it is predicted to gain under 4 meV more in the first or 8 meV in the second, and that gain is counted. One that runs out of steps may have up to 50 meV left. The size correction (after Kumagai and Oba) uses a static permittivity of 20 to 21 by axis. Of three sites it is on the one that is lowest at a charge of −1, by 0.19 and 0.62 eV in PBEsol. Its other charges were started only there, and on another site its levels may differ. Of the six sites that P has, only three were calculated.", "This method can miss carriers that trap themselves on low-spin Co in its oxides, so it may miss one on Ru here, and a shallow level may in truth be deep.", "Only the nearest neighbours are listed, so longer bonds may be left out.", "The remaining notes are on the crystal's structure and ground state.", "The gap in r²SCAN is typically 20 to 30% too narrow, by our tests."], "structure": {"cell": {"a": 5.895, "b": 5.953, "c": 8.118, "alpha": 68.66, "beta": 70.26, "gamma": 72.78}, "sites": [["Ru", "2i", 0.2232, 0.3664, 0.0437], ["Ru", "2i", 0.2726, 0.0699, 0.6278], ["P", "2i", 0.1604, 0.7815, 0.3424], ["P", "2i", 0.1774, 0.6619, 0.7658], ["P", "2i", 0.1825, 0.0519, 0.9409], ["P", "2i", 0.3068, 0.4713, 0.5521], ["P", "2i", 0.3297, 0.0814, 0.3195], ["P", "2i", 0.3476, 0.6832, 0.0855]], "relaxed_in": "r²SCAN", "starting_structure": "a calculated one from the Materials Project"}, "values": {"host_band_gap_eV": 1.93, "stable_charges": [0, -1], "transition_levels": [{"charges": "0/-1", "above_valence_band_eV": 0.04, "below_conduction_band_eV": 1.89, "kind": "shallow acceptor"}], "formation_energy_with_fermi_level_at_valence_band_top_eV": {"0": 1.5, "-1": 1.53}, "formation_energy_with_fermi_level_in_mid_gap_eV": 0.57, "growth_for_these_energies": {"favours_the_defect": "most", "chemical_potentials_from_elements_at_0_K_eV": {"Ge": 0.0, "P": -0.35}, "in_equilibrium_with": ["elemental Ge", "solid RuP₂ from the Materials Project"]}}, "ground_state": {"method": "r²SCAN", "program": "our DFT code", "energy_above_hull_meV_per_atom": 0, "magnetic_order": "none"}, "notes_on_the_results": {"notes": ["Aligned by the mean electrostatic potential, HSE06's valence-band top lies 0.57 eV below r²SCAN's, and its conduction-band bottom 0.18 eV above r²SCAN's, whose gap is 1.17 eV with the supercell's settings. Unless it is said below, a deep level stays put while those edges move, so its depth changes by that edge's shift.", "The level (0/−1) is shallow: no deeper state of its hole was found by a search that began in PBEsol, and a hydrogen-like model with a calculated band mass of 1.2 free-electron masses binds it by roughly 0.037 eV.", "At a charge of −1, it has 1 P at 2.34 Å and 3 Ru at 2.46 to 2.49 Å, where P had 1 P at 2.21 Å and 3 Ru at 2.37 to 2.42 Å.", "With the Fermi level less than 0.39 eV below the conduction-band bottom its energy is below zero, so it would form until it had pushed the Fermi level back."]}, "run_times": {"this_property": ["Our DFT code, r²SCAN single point (16 atoms, 48 k-points): 12 s on 4 vCPUs (AMD EPYC).", "Our DFT code, HSE06 single point with band energies (16 atoms, 75 k-points, bands at 5 k-points): 6.0 min on 16 vCPUs (AMD EPYC).", "Our DFT code, r²SCAN single point with band energies (16 atoms, 75 k-points, bands at 4 k-points): 7 s on 16 vCPUs (AMD EPYC).", "Our DFT code, r²SCAN DFPT Γ-point phonons, permittivity and Born charges with their ground state (16 atoms, 112 k-points, further k-points of its own for the field's response): 2.4 min on 16 vCPUs (AMD EPYC).", "pydefect, finite-size charge corrections, 9 runs: 2 to 3 s each on 4 vCPUs (AMD EPYC), summing to 23 s.", "Its runs, timed or not, include those on the perfect crystal, and any on an element, but not those behind its hull of competing phases."]}}